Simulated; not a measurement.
{"formula": "Ba2CaPd3O6", "space_group": "Fmmm", "property": "effective masses", "method": {"name": "r²SCAN without spin–orbit coupling or phonons, as the bare bands' conductivity masses, averaged over each edge's carriers at 300 K", "program": "The DFT code and BoltzTraP2 26.3.1"}, "notes": ["A carrier's mass is the harmonic mean over directions.", "The distance to the next band is the least at one k-point, among the states within 0.1 eV of the edge.", "Coordinates of k are in the reciprocal axes of the conventional cell.", "The remaining notes are on the crystal's structure and ground state.", "In our tests on compounds of Rh, Ir, Pd, Pt or Au with oxygen or a halogen, the gap in r²SCAN was typically 30 to 50% narrower than HSE06's, which may itself be too wide."], "caution": "Some of these results are doubtful; see the notes after them.", "structure": {"cell": {"a": 8.768, "b": 11.472, "c": 15.015}, "sites": [["Ba", "8f", 0.25, 0.25, 0.25], ["Ba", "8h", 0, 0.2319, 0], ["Ca", "8i", 0, 0, 0.3291], ["Pd", "8g", 0.3257, 0, 0], ["Pd", "16n", 0.1584, 0, 0.1516], ["O", "16m", 0, 0.1175, 0.1947], ["O", "32p", 0.1875, 0.1171, 0.3986]], "relaxed_in": "r²SCAN", "starting_structure": "a measured one from the Crystallography Open Database"}, "values": {"electron_mass_mₑ": 3.1, "electron_masses_by_direction_mₑ": {"along a": 2.0, "along b": 2.8, "along c": 7.4}, "electron_density_of_states_mass_mₑ": 6.7, "effective_density_of_conduction_states_at_300_K_per_cm3": 4.4e+20, "conduction_bottom_at": "zone-boundary point k = (0, 1, 1)", "distance_to_the_next_conduction_band_eV": 0.0, "hole_mass_mₑ": 4.1, "hole_masses_by_direction_mₑ": {"along a": 2.2, "along c": 4.8, "along b": 13}, "hole_density_of_states_mass_mₑ": 7.9, "effective_density_of_valence_states_at_300_K_per_cm3": 5.6e+20, "valence_top_at": "near k = (0.67, 0, 0.85)", "distance_to_the_next_valence_band_eV": 0.13}, "ground_state": {"method": "r²SCAN", "program": "dft", "energy_above_hull_meV_per_atom": 0, "magnetic_order": "none"}, "notes_on_the_results": {"notes": ["The gap of these bands, 1.71 eV, is well under HSE06's with spin–orbit coupling, 3.05, so their edges may be other states than the real ones, or have other shapes."], "on_the_method": {"known_error": "We have no test on bands as narrow as its electrons' and holes', whose masses depend strongly on the functional, and whose real carriers often hop as small polarons."}}, "run_times": {"this_property": ["r²SCAN single point with band energies, 5 runs (24 atoms, 32 k-points): from 11 s (bands at 40 k-points) to 51 s (bands at 320 k-points) on 16 vCPUs (AMD EPYC), summing to 3.0 min.", "r²SCAN single point with band energies (24 atoms, 32 k-points, bands at 1 k-point): 13 s on 4 vCPUs (AMD EPYC).", "BoltzTraP2, band interpolation and Boltzmann transport (24 atoms, 11 bands, 474 irreducible k-points): 6 s on 4 vCPUs (AMD EPYC).", "Together these used 48 vCPU-minutes."]}}